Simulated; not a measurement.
{"title": "Hydrogen abstraction by a radical, on α-cristobalite SiO₂(101) with 4.9 single silanols per nm²: first SiMe₃(NMe₂) binds at O–H and loses NMe₂ as HNMe₂; and in this step the radical O takes a hydrogen from the grafted group's Me", "sort": "hydrogen abstraction by a radical", "process": "Steps of this sort occur in a plasma's half-cycle of atomic layer deposition. These molecules and this surface are one of many combinations that were calculated for comparison, and need not be a working process.", "equation": "O–SiMe₃* + O → O–SiMe₂(CH₂)* + OH", "notation": "A star marks what is bound to the surface. The atoms before a grafted atom count the surface's hydrogens that its ligands have taken, and it may be bonded to more. Me is methyl and NMe₂ is dimethylamido.", "surface": "α-cristobalite SiO₂(101) with 4.9 single silanols per nm², carrying the product of O–H* + SiMe₃(NMe₂) → O–SiMe₃* + HNMe₂. Its Si atom is bonded to one O of the face's own", "molecules": ["SiMe₃(NMe₂), (dimethylamino)trimethylsilane (DMATMS)", "O, oxygen atom"], "series": [{"series": "on α-cristobalite SiO₂(101) with 4.9 single silanols per nm²: first a precursor of Si binds at O–H and loses NMe₂ as HNMe₂; and in this step the radical O takes a hydrogen from the grafted group's Me", "what_changes": "the rest of the precursor", "here": "SiMe₃(NMe₂)"}, {"series": "on α-cristobalite SiO₂(101) with 4.9 single silanols per nm²: first SiMe₃(NMe₂) binds at O–H and loses NMe₂ as HNMe₂; and in this step the radical R takes a hydrogen from the grafted group's Me", "what_changes": "the radical R", "here": "O"}], "method": {"slab": "The slab was cut from the bulk crystal, with two sheets of tetrahedra. Its lowest layers are held at the bulk's places, and their cut bonds are capped with H. Its top was annealed with the learned potential PET-MAD-S 1.6, and r²SCAN+rVV10 then chose among several forms. The cell has r²SCAN+rVV10's own lattice constants. For this record DFT relaxed all but the 40 held atoms of the slab's 124 (Si₃₃C₃H₂₄O₆₄), in a periodic cell of 12.86 by 12.86 Å at 99° (1.63 nm²) that is 27.5 Å high.", "dft": "Plane-wave PAW DFT in our DFT code, with a cutoff of 540 eV (around which the plane waves fade out), the Γ point alone, Gaussian smearing of 0.01 eV and a dipole correction. Each gas is one molecule in a box, at the same cutoff. Structures were converged on r²SCAN+rVV10's own forces, to 0.03 eV/Å unless a doubt says otherwise, by our optimiser, in which a learned potential only chooses the next point. Each energy is then a single point with a search for lower electronic states, magnetic ones included. The values in HSE06-D3(BJ), rev-vdW-DF2, RPBE and ωB97M-V are such single points on r²SCAN+rVV10's structures, and not those methods' own minima or saddles. RPBE has no dispersion term, so can put a state that dispersion binds, as it does a large adsorbed molecule, far too high.", "search": "The radical was set down by rule at the 2 most open sites, and the path was sought in DFT from there, with no wider search. Each saddle has a negative curvature in DFT, and was followed down on both sides. Another path, or another reaction altogether, may exist.", "clusters": "A value “on a cluster” is the slab's in ωB97M-V, plus the named method's less ωB97M-V's on CH6OSi, which is cut from each structure around the reacting atoms, with H on its 3 cut bonds. A gas is its own cluster. Those runs are our DFT code's, all-electron and scalar-relativistic, with the functionals in x2c-TZVPPall with added diffuse functions, and with no counterpoise correction. CCSD(T) is on restricted Hartree–Fock orbitals, with a frozen core and frozen natural orbitals, in x2c-TZVPPall, and MP2 adds the step to x2c-QZVPPall with diffuse functions, without extrapolating. Whatever the cluster leaves out, such as most of a molecule's binding by dispersion, stays the hybrid's.", "zero_point_terms": "They are harmonic, from the vibrations of 6 atoms at and around the reacting bonds, with all the others held. Each is for r²SCAN+rVV10's own states, and needn't suit a method whose value is between others.", "warnings": "The optimiser's points go through the program's interface for dynamics, which can warn of a trajectory's energy whenever the search jumps to an unrelated structure. A real change of electronic state at a given structure shows against its single point, and is then listed as a doubt."}, "known_errors": ["This sort of step hasn't been checked against measurements. Where 17 of our saddles' energies from the gas were set against experiments, mostly for small molecules on silicon and metals, r²SCAN+rVV10 was off by 0.38 eV on average (70% of their mean size), and too low in 16. On the same structures the error was 0.30 eV (55%) in rev-vdW-DF2, 0.28 eV (51%) in RPBE.", "On our structures, mostly of non-metals, VASP's single points repeated 133 of r²SCAN+rVV10's barriers to 0.008 eV on average (1% of their mean size), and 159 reaction energies to 0.012 eV (1%). A finer k-mesh moved such values by under 0.01 eV on average (under 1%), and by 0.17 eV at most.", "Energies are electronic ones, extrapolated to no smearing, with no zero-point, thermal or entropy terms and no spin–orbit coupling. They hold for this slab and coverage, and the slab's size wasn't varied for this case."], "reacting_bonds": {"site_and_mechanism": "from a CH₃ bonded to one Si", "bonds_to_form": ["O125–H123"], "bonds_to_break": ["C121–H123"]}, "outcome": "One saddle was found on the path. The path's largest rise is from the path's end to the products apart.", "values": [{"quantity": "barrier", "definition": "The energy of the saddle less that of the path's start.", "eV": {"r²SCAN+rVV10": 0.02, "CCSD(T) on a cluster": null, "HSE06-D3(BJ)": 0.17, "rev-vdW-DF2": -0.03, "RPBE": 0.05, "ωB97M-V": 0.31}, "agreement": "The slab's 4 methods with dispersion lie on both sides of zero, and span 0.34 eV.", "zero_point_term_to_add_eV": {"r²SCAN+rVV10": -0.11}}, {"quantity": "saddle's energy from the gas", "definition": "The energy of the saddle less that of the reactants apart. It's negative where the saddle lies below the gas's level.", "eV": {"r²SCAN+rVV10": -0.02, "CCSD(T) on a cluster": null, "HSE06-D3(BJ)": 0.17, "rev-vdW-DF2": -0.14, "RPBE": 0.03, "ωB97M-V": 0.33}, "agreement": "The slab's 4 methods with dispersion disagree on the sign, and span 0.47 eV.", "zero_point_term_to_add_eV": {"r²SCAN+rVV10": -0.13}}, {"quantity": "reverse barrier", "definition": "The energy of the saddle less that of the path's end.", "eV": {"r²SCAN+rVV10": 0.35, "CCSD(T) on a cluster": null, "HSE06-D3(BJ)": 0.32, "rev-vdW-DF2": 0.19, "RPBE": 0.22, "ωB97M-V": 0.42}, "agreement": "The slab's 4 methods with dispersion span 0.23 eV, or 66% of r²SCAN+rVV10's value.", "zero_point_term_to_add_eV": {"r²SCAN+rVV10": -0.05}}, {"quantity": "largest rise", "definition": "Each method's own largest rise from one state to a later one, between the reactants and the products, among the states that it calculated. In r²SCAN+rVV10 it's from the path's end to the products apart.", "eV": {"r²SCAN+rVV10": 0.17, "CCSD(T) on a cluster": null, "HSE06-D3(BJ)": 0.17, "rev-vdW-DF2": 0.18, "RPBE": 0.05, "ωB97M-V": 0.33}, "agreement": "The slab's 4 methods with dispersion span 0.16 eV, or 94% of r²SCAN+rVV10's value.", "zero_point_term_to_add_eV": {"r²SCAN+rVV10": -0.05}}, {"quantity": "adsorption energy", "definition": "The energy of the path's start less that of the reactants apart. It's negative where the gas binds, before it reacts. That state is only where the aimed path led, and no other place was searched.", "eV": {"r²SCAN+rVV10": -0.04, "CCSD(T) on a cluster": null, "HSE06-D3(BJ)": -0.01, "rev-vdW-DF2": -0.11, "RPBE": -0.02, "ωB97M-V": 0.02}, "agreement": "The slab's 4 methods with dispersion lie on both sides of zero, and span 0.13 eV.", "zero_point_term_to_add_eV": {"r²SCAN+rVV10": -0.02}}, {"quantity": "reaction energy", "definition": "The energy of the products apart less that of the reactants apart. It's negative where the step releases energy. The surface after was relaxed from this path's end, and may not be in its lowest form.", "eV": {"r²SCAN+rVV10": -0.19, "CCSD(T) on a cluster": null, "HSE06-D3(BJ)": -0.02, "rev-vdW-DF2": -0.14, "RPBE": -0.17, "ωB97M-V": 0.05}, "agreement": "The slab's 4 methods with dispersion disagree on the sign, and span 0.24 eV, or 126% of r²SCAN+rVV10's value. RPBE, without dispersion, has the same sign as r²SCAN+rVV10.", "zero_point_term_to_add_eV": {"r²SCAN+rVV10": -0.14}}, {"quantity": "reaction energy to the lowest product found", "definition": "The same equation's energy, to the lowest product of a separate search over sites and conformers, which a learned potential proposed and DFT relaxed. No path to that product was calculated. This case's series take this value. Its route or site, before it relaxed: from a CH₃ bonded to one Si. In it C113 is bonded to H115, H114 and Si112.", "eV": {"r²SCAN+rVV10": -0.26, "HSE06-D3(BJ)": -0.07, "rev-vdW-DF2": -0.22, "RPBE": -0.22, "ωB97M-V": 0.0}, "agreement": "The slab's 4 methods with dispersion span 0.26 eV, or 100% of r²SCAN+rVV10's value. RPBE, without dispersion, has the same sign as r²SCAN+rVV10."}, {"quantity": "reaction energy before anything leaves", "definition": "The energy of the path's end less that of the reactants apart.", "eV": {"r²SCAN+rVV10": -0.37, "CCSD(T) on a cluster": null, "HSE06-D3(BJ)": -0.16, "rev-vdW-DF2": -0.32, "RPBE": -0.19, "ωB97M-V": -0.09}, "agreement": "The slab's 4 methods with dispersion agree on the sign, and span 0.28 eV, or 76% of r²SCAN+rVV10's value. RPBE, without dispersion, has the same sign as r²SCAN+rVV10.", "zero_point_term_to_add_eV": {"r²SCAN+rVV10": -0.09}}, {"quantity": "desorption energy of what leaves", "definition": "The energy of the products apart less that of the path's end. It includes the surface's relaxation afterwards, and no barrier to it was searched for.", "eV": {"r²SCAN+rVV10": 0.17, "CCSD(T) on a cluster": null, "HSE06-D3(BJ)": 0.14, "rev-vdW-DF2": 0.18, "RPBE": 0.02, "ωB97M-V": 0.13}, "agreement": "The slab's 4 methods with dispersion agree on the sign, and span 0.05 eV, or 29% of r²SCAN+rVV10's value.", "zero_point_term_to_add_eV": {"r²SCAN+rVV10": -0.05}}], "rate_constants": {"about": "log₁₀ of rates in s⁻¹ over one saddle at one site, by harmonic transition-state theory. Each takes its method's energies, and r²SCAN+rVV10's quantum vibrations of the atoms that the zero-point terms cover, with those under 50 cm⁻¹ raised to that. The spread is that of the methods with dispersion. It isn't the whole error, since tunnelling, other paths, anharmonic motion and the other atoms' entropy are left out. None is given where a barrier is too low for the theory, or from a molecule that the method binds by under 3kT. They haven't been checked against measurements, and aren't rates of growth or etching.", "tables": [{"of": "From the gas over the saddle. It's for a free site and an ideal gas at 1 Torr, and holds while adsorbed molecules mostly desorb again. None is given where they would mostly fill the site.", "rates": [{"celsius": 100, "log10_per_second": {"r²SCAN+rVV10": null, "HSE06-D3(BJ)": 4.3, "rev-vdW-DF2": null, "RPBE": null, "ωB97M-V": 2.1}}, {"celsius": 200, "log10_per_second": {"r²SCAN+rVV10": null, "HSE06-D3(BJ)": 4.4, "rev-vdW-DF2": null, "RPBE": null, "ωB97M-V": 2.7}}, {"celsius": 300, "log10_per_second": {"r²SCAN+rVV10": null, "HSE06-D3(BJ)": 4.6, "rev-vdW-DF2": null, "RPBE": null, "ωB97M-V": 3.1}}, {"celsius": 400, "log10_per_second": {"r²SCAN+rVV10": null, "HSE06-D3(BJ)": 4.6, "rev-vdW-DF2": null, "RPBE": null, "ωB97M-V": 3.4}}]}, {"of": "Backwards from the path's end over the saddle. The molecule can desorb instead, so this doesn't rank gases by how readily they react.", "rates": [{"celsius": 100, "log10_per_second": {"r²SCAN+rVV10": 8.1, "HSE06-D3(BJ)": null, "rev-vdW-DF2": 10.2, "RPBE": null, "ωB97M-V": null}}, {"celsius": 200, "log10_per_second": {"r²SCAN+rVV10": null, "HSE06-D3(BJ)": null, "rev-vdW-DF2": 10.5, "RPBE": null, "ωB97M-V": null}}]}]}, "notes": ["CCSD(T) on a cluster gave no energy for the arriving gas, the path's start, the saddle and the path's end. A closed shell or a doublet on the cluster can't stand for the slab's spin.", "rev-vdW-DF2's values are less sure, since the program warned of the path's end (changed order)."], "states": {"about": "All of these are r²SCAN+rVV10's, unless a key names another method. An atom's number is its place in the cell, and a bonded neighbour is any atom within about 1.3 times the sum of the covalent radii, which at a saddle can be a mere contact. Energies count from the surface before the step, with any arriving gas far away. An imaginary wavenumber is from DFT's curvature along a direction that the optimiser's model gave, so its size is a lower limit. Stiff vibrations are the harmonic ones above 1300 cm⁻¹, of the atoms around the reacting bonds alone. Atoms' moments are Hirshfeld's. A slab's gap and edges are those of the whole thin slab at its k-points, surface states and underside included, so they aren't the material's own. Where a molecule has no bound empty level, its LUMO is a state of its box. The dipole is the whole cell's, and is positive where its positive end is on top.", "in_order": [{"state": "the surface before the step", "is": "a minimum", "lengths_Å": {"C121–H123": 1.09}, "stiff_vibrations_per_cm": [1449, 1453, 3020, 3096, 3100], "bonded_neighbours_Å": {"C121": "H124 1.09, H122 1.09, H123 1.09, Si112 1.86", "H123": "C121 1.09"}, "bader_charges_e": {"C121": -0.76, "H123": 0.0}, "gap_eV": {"r²SCAN+rVV10": 5.97, "HSE06-D3(BJ)": 6.82}, "band_edges_from_the_vacuum_eV": {"r²SCAN+rVV10": {"highest_filled": -7.32, "lowest_empty": -1.35}, "HSE06-D3(BJ)": {"highest_filled": -7.99, "lowest_empty": -1.17}}, "dipole_e_Å": 0.13}, {"state": "the arriving gas", "is": "an atom of O", "bonded_neighbours_Å": {"O125": "none"}, "bader_charges_e": {"O125": 0.0}, "moments_muB": {"molecule": 2.0, "O125": 2.0}}, {"state": "the path's start", "is": "a minimum", "energy_eV": -0.04, "lengths_Å": {"O125–H123": 1.95, "C121–H123": 1.1}, "stiff_vibrations_per_cm": [1395, 1428, 2890, 3057, 3107], "bonded_neighbours_Å": {"C121": "H124 1.09, H122 1.09, H123 1.10, Si112 1.86", "H123": "C121 1.10", "O125": "none"}, "bader_charges_e": {"C121": -0.76, "H123": 0.03, "O125": -0.06}, "moments_muB": {"cell": 2.0, "O125": 1.9}, "gap_eV": {"r²SCAN+rVV10": 1.98, "HSE06-D3(BJ)": 3.29}, "dipole_e_Å": 0.03}, {"state": "the saddle", "is": "a saddle", "energy_eV": -0.02, "lengths_Å": {"O125–H123": 1.36, "C121–H123": 1.2}, "angles_deg": {"C121–H123–O125": 178}, "imaginary_wavenumber_per_cm": 280, "stiff_vibrations_per_cm": [1397, 3062, 3131], "bonded_neighbours_Å": {"C121": "H124 1.09, H122 1.09, H123 1.20, Si112 1.87", "H123": "C121 1.20", "O125": "none"}, "bader_charges_e": {"C121": -0.81, "H123": 0.24, "O125": -0.28}, "moments_muB": {"cell": 2.0, "O125": 1.57, "C121": 0.29}, "gap_eV": {"r²SCAN+rVV10": 2.26, "HSE06-D3(BJ)": 3.89}, "dipole_e_Å": -0.21}, {"state": "the path's end", "is": "a minimum", "energy_eV": -0.37, "lengths_Å": {"O125–H123": 0.98, "C121–H123": 2.1}, "stiff_vibrations_per_cm": [1396, 3096, 3184, 3432], "bonded_neighbours_Å": {"C121": "H124 1.09, H122 1.09, Si112 1.85", "H123": "O125 0.98", "O125": "H123 0.98"}, "bader_charges_e": {"C121": -0.83, "H123": 0.55, "O125": -0.58}, "moments_muB": {"cell": 2.0, "O125": 0.99, "C121": 0.69}, "gap_eV": {"r²SCAN+rVV10": 1.49, "HSE06-D3(BJ)": 2.71}, "dipole_e_Å": -0.27}, {"state": "the surface after the step", "is": "a minimum", "stiff_vibrations_per_cm": [1398, 3112, 3198], "bonded_neighbours_Å": {"C121": "H122 1.09, H124 1.09, Si112 1.84"}, "bader_charges_e": {"C121": -0.83}, "moments_muB": {"cell": 1.0, "C121": 0.73}, "gap_eV": {"r²SCAN+rVV10": 3.17, "HSE06-D3(BJ)": 3.94}, "band_edges_from_the_vacuum_eV": {"r²SCAN+rVV10": {"highest_filled": -6.14, "lowest_empty": -2.97}, "HSE06-D3(BJ)": {"highest_filled": -6.65, "lowest_empty": -2.7}}, "dipole_e_Å": 0.09}, {"state": "the leaving gas", "is": "a molecule of HO", "lengths_Å": {"O125–H123": 0.97}, "stiff_vibrations_per_cm": [3714], "bonded_neighbours_Å": {"H123": "O125 0.97", "O125": "H123 0.97"}, "bader_charges_e": {"H123": 0.56, "O125": -0.56}, "moments_muB": {"molecule": 1.0, "O125": 0.96}, "homo_lumo_gap_eV": {"r²SCAN+rVV10": 2.34, "HSE06-D3(BJ)": 4.1}}]}, "structures": {"about": "Positions in Å of the reacting groups and the atoms that hold them, with the vacuum along +z. The slab is periodic in its plane, so two bonded atoms may be printed a cell apart. The minima and saddles are r²SCAN+rVV10's.", "the path's start": "Si112 1.06 10.85 15.41; C121 1.87 9.19 15.68; H122 1.37 8.38 15.15; H123 1.82 8.95 16.75; H124 2.93 9.18 15.39; O125 1.73 8.49 18.65", "the saddle": "Si112 1.09 10.82 15.40; C121 1.93 9.17 15.62; H122 1.44 8.30 15.17; H123 1.82 8.99 16.81; H124 3.01 9.12 15.44; O125 1.68 8.74 18.13", "the path's end": "Si112 1.12 10.77 15.39; C121 1.98 9.14 15.54; H122 1.44 8.20 15.56; H123 1.97 9.29 17.64; H124 3.06 9.02 15.45; O125 1.76 9.61 18.55"}, "run_times": ["search for the lowest product with the learned potential PET-MAD and D3(BJ), 2 runs (125 to 134 atoms): 458 to 604 s each on 16 vCPUs (AMD EPYC).", "first guesses at the step's saddles with the learned potential PET-MAD and D3(BJ) (134 atoms): 273 s on 16 vCPUs (Intel Xeon).", "relaxations with a learned potential, and not DFT (124 atoms): 37 s on one shared H100.", "checks of the proposed structures with the learned potential PET-MAD and D3(BJ) (134 atoms): 56 s on 8 vCPUs (AMD EPYC).", "r²SCAN+rVV10 relaxation in our DFT code, with the learned potential PET-MAD choosing the steps, 11 runs (112 to 124 atoms): 32 to 223 s each on 16 vCPUs (AMD EPYC).", "r²SCAN+rVV10 single point in our DFT code, with a search for lower electronic states, 14 runs (112 to 125 atoms): 43 to 952 s each on 16 vCPUs (AMD EPYC, Intel Xeon).", "r²SCAN+rVV10 relaxation of a molecule in our DFT code, with the learned potential PET-MAD choosing the steps, 3 runs (1 to 22 atoms): 26 to 37 s each on 8 vCPUs (AMD EPYC).", "r²SCAN+rVV10 single point of a molecule in our DFT code, with a search for lower electronic states, 3 runs (1 to 22 atoms): 25 to 52 s each on 8 vCPUs (AMD EPYC, Intel Xeon).", "r²SCAN+rVV10 search for saddles and their ends in our DFT code, with the learned potential PET-MAD choosing the steps (125 atoms): 4,282 s on 16 vCPUs (AMD EPYC).", "rev-vdW-DF2 single point in our DFT code, with a search for lower electronic states, 2 runs (123 to 124 atoms): 65 to 71 s each on 16 vCPUs (AMD EPYC).", "RPBE single point in our DFT code, with a search for lower electronic states, 2 runs (123 to 124 atoms): 34 to 58 s each on 16 vCPUs (AMD EPYC).", "HSE06-D3(BJ) single point in our DFT code, with a search for lower electronic states, 2 runs (123 to 124 atoms): 15 to 19 s each on one H200.", "ωB97M-V single point in our DFT code, with a search for lower electronic states, 2 runs (123 to 124 atoms): 26 to 29 s each on one H200.", "rev-vdW-DF2 single point of a molecule in our DFT code, with a search for lower electronic states, 2 runs (1 to 2 atoms): 21 to 37 s each on 8 vCPUs (AMD EPYC).", "RPBE single point of a molecule in our DFT code, with a search for lower electronic states, 2 runs (1 to 2 atoms): 10 to 15 s each on 8 vCPUs (AMD EPYC).", "HSE06-D3(BJ) single point of a molecule in our DFT code, with a search for lower electronic states, 2 runs (1 to 2 atoms): 10 to 17 s each on 8 vCPUs (AMD EPYC).", "ωB97M-V single point of a molecule in our DFT code, with a search for lower electronic states, 2 runs (1 to 2 atoms): 20 to 53 s each on 8 vCPUs (AMD EPYC, Intel Xeon).", "rev-vdW-DF2 single points on 4 structures in our DFT code, with a search for lower electronic states (125 atoms): 1,491 s on 16 vCPUs (AMD EPYC).", "RPBE single points on 4 structures in our DFT code, with a search for lower electronic states (125 atoms): 800 s on 16 vCPUs (AMD EPYC).", "HSE06-D3(BJ) single points on 4 structures in our DFT code, with a search for lower electronic states (125 atoms): 132 s on one H200.", "ωB97M-V single points on 4 structures in our DFT code, with a search for lower electronic states (125 atoms): 337 s on one H200.", "r²SCAN+rVV10 force constants by finite differences in our DFT code, 5 runs (123 to 125 atoms): 273 to 2,163 s each on 16 vCPUs (AMD EPYC).", "r²SCAN+rVV10 force constants by finite differences in our DFT code, 2 runs (1 to 2 atoms): 32 to 97 s each on 8 vCPUs (AMD EPYC).", "single points of a molecule or a capped cluster in HSE06-D3(BJ), ωB97M-V, r²SCAN+rVV10, in a triple-zeta basis, in our DFT code, 3 runs (2 to 8 atoms): 4 to 5 s each on 8 vCPUs (AMD EPYC, Intel Xeon).", "CCSD(T) of a molecule or a capped cluster in a triple-zeta basis, with MP2 in a quadruple-zeta one, in our DFT code, 3 runs (2 to 8 atoms): 4 to 10 s each on 8 vCPUs (Intel Xeon)."]}